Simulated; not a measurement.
{"formula": "Pd9Au2Sn", "space_group": "P4/mmm", "property": "Mössbauer parameters", "of": {"nucleus": "197Au"}, "method": {"name": "r²SCAN", "program": "dft", "known_error": "Those of linear gold(I) were 11 to 38% too small, and those of square-planar gold(III) up to 1.9 mm/s off, most of all where the measured one is near zero."}, "notes": ["Spin–orbit coupling is left out, which can move the gradients at and beside Au and Sn. In our tests it moved some heavy elements' by next to nothing, and Bi's in Bi₂Se₃ by over half."], "structure": {"cell": {"a": 4.01, "c": 11.696}, "sites": [["Pd", "1a", 0, 0, 0], ["Pd", "2e", 0, 0.5, 0.5], ["Pd", "2g", 0, 0, 0.333], ["Pd", "4i", 0, 0.5, 0.1652], ["Au", "2h", 0.5, 0.5, 0.334], ["Sn", "1c", 0.5, 0.5, 0]], "relaxed_in": "r²SCAN", "starting_structure": "a calculated one from the Alexandria database"}, "values": {"sites": {"Au": {"isomer_shift_mm_per_s": null, "quadrupole_splitting_mm_per_s": 0.1, "Vzz_1e21_V_per_m2": 0.99, "asymmetry": 0, "Vzz_axis": "along c"}}}, "ground_state": {"method": "r²SCAN", "program": "dft", "energy_above_hull_meV_per_atom": 14, "magnetic_order": "none"}, "notes_on_the_results": {"notes": ["The parameters are for atoms at rest. Velocities are for the γ ray of 77.3 keV. The splitting has the sign of eQVzz, for the ground level's tabulated quadrupole moment Q of +547 mb (Stone, IAEA, INDC(NDS)-0833, 2021).", "At Au the isomer shift comes out as +1.08 mm/s.", "At Au, a coarser mesh of k-points changes the quadrupole splitting by 0.01 mm/s.", "By Löwdin's projections in the DFT code, Au's d orbitals hold 9.70 electrons, and dxy + dx²−y² − (dxz + dyz)/2 − dz² is 0.00, with z along the axis of Vzz. These counts move charge from anions to cations, so they compare only between sites with like neighbours, and to about 0.03 electron. A positive imbalance makes Vzz more positive, but uneven p orbitals, which aren't counted, often outweigh it.", "The isomer shift is against a source in Pt, from the density at the nucleus by a straight line that is fitted to the measured shifts of 12 sites. It misses those by nearly a fifth of their range, so the shift isn't given as a value."]}, "run_times": {"this_property": ["r²SCAN single point with electric field gradients (12 atoms, 968 k-points): 84 s on 4 vCPUs (Intel Xeon).", "r²SCAN single point with electric field gradients on a coarser k-mesh as a check (12 atoms, 432 k-points): 18 s on 4 vCPUs (Intel Xeon).", "r²SCAN single point (12 atoms, 432 k-points): 44 s on 4 vCPUs (Intel Xeon).", "Together these used 9.7 vCPU-minutes."]}}